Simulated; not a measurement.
{"formula": "Sc3Pd2Zn3", "space_group": "P-62m", "property": "optical response and colour of a metal", "method": {"name": "r²SCAN", "program": "dft", "known_error": "In our tests on 21 metals, its reflectance near 633 nm missed the measured one by 4 percentage points in the median, but by 19 to 28 in copper, TiN and AuAl₂, and in an earlier test by 38 in VN."}, "notes": ["The spectrum is that of independent particles, without local fields or spin–orbit coupling. The free electrons' damping isn't calculated, but taken as 0.1 eV. The transitions between bands are smeared by 0.1 eV, and their lifetimes, which would smooth peaks and dips, are left out.", "A reflectance is a flat surface's at normal incidence, and the colour is that of its mirror reflection in daylight. They and ε are means over polarisations. The film is free-standing and has that mean ε, and the sunlight is AM1.5G. The sphere is far smaller than the wavelength, and a value for a range is a mean over photon energy.", "The lowest plasmon is taken as the first energy at which ε₁ rises through zero with an ε₂ under 2, or under 5 if that zero is sharp. The strongest peak of energy loss can lie far higher. Over 8 eV ε₁ often grazes zero, so the plasmon can be many eV wide, and another zero could have counted. Its energy hasn't been tested against measurement."], "structure": {"cell": {"a": 6.945, "c": 3.443}, "sites": [["Sc", "3f", 0.4065, 0, 0], ["Pd", "2d", "1/3", "2/3", 0.5], ["Zn", "3g", 0.7738, 0, 0.5]], "relaxed_in": "r²SCAN", "starting_structure": "a calculated one from the Alexandria database"}, "values": {"unscreened_plasma_energy_of_free_electrons_eV": 3.8, "least_unscreened_plasma_energy_over_polarisations_eV": 3.04, "polarisation_of_plasmon_and_onset": "along c", "lowest_plasmon_eV": 12.66, "interband_onset_eV": null, "reflectance_percent": {"450 nm": 52, "550 nm": 58, "633 nm": 58, "650 nm": 60}, "permittivity_at_633_nm": {"ε1": -5.6, "ε2": 15}, "interband_ε2": {"0.5 eV": 115, "0.75 eV": 83, "1 eV": 44, "1.25 eV": 26, "1.5 eV": 18, "2 eV": 15, "3 eV": 8.9, "5 eV": 8.8}, "plasmonic_quality_−ε1/ε2_at_633_nm": 0.39, "colour_CIELAB": {"L*": 80, "a*": -1, "b*": 5, "C*": 6}, "sunlight_absorbed_by_an_opaque_piece_percent": 35, "daylight_through_a_10_nm_film_percent": 30, "width_of_hyperbolic_range_eV": 0.0, "absorption_of_a_small_sphere_in_water_um2_per_um3": {"400 to 700 nm": 22, "700 to 1350 nm": 4.8}, "mean_interband_ε2_from_800_to_2500_nm": 53}, "ground_state": {"method": "r²SCAN", "program": "dft", "energy_above_hull_meV_per_atom": 64, "magnetic_order": "none"}, "notes_on_the_results": {"notes": ["The free electrons' plasma energy is 3.80 eV (3.0 across c and 5.0 along c). The plasmon is given for light polarised along c, where the crystal conducts best. That polarisation's ε₁ first rises through zero at 2.98 eV, but with an ε₂ of 8.9 that is too damped to count as a plasmon. The lowest zero that is sharp, or has little loss, is the plasmon at 12.66 eV.", "For light polarised along c, the ε₂ of the transitions between bands is already over 1 at 0.3 eV, the lowest energy that is looked at, so no onset is given. A clear window, in which it stays under 1 just above the plasmon, is looked for only where the plasmon lies under 5 eV.", "At 633 nm, depending on the polarisation, it reflects 57% across c and 60% along c, a contrast of 3 points.", "The absorption of a small sphere of it in water has no strong, clear peak between 0.5 and 5 eV, but rises to 56 μm² per μm³ by 5 eV. The sphere's plasmon needs ε₁ near −3.5 and a small ε₂.", "From 4.13 eV to 4.97 eV, ε₁ is negative for one polarisation and positive for another, and that is the widest of several such stretches. But to count as hyperbolic it has to be larger in size than ε₂ in both, and no such range is 0.05 eV wide. Within that stretch it comes nearest at 4.76 eV, where ε is 1.1 + 8.2i across c and −3.8 + 9.1i along c."]}, "run_times": {"this_property": ["r²SCAN single point with independent-particle optics (8 atoms, 637 k-points, 124 bands, k·p interpolation between the k-points): 79 s on 4 vCPUs (AMD EPYC)."]}}